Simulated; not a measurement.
{"formula": "Bi2SeS2", "space_group": "Immm", "property": "refractive index and optical absorption", "method": {"name": "r²SCAN+rVV10 by independent particles, moved to HSE06's gap, without excitons, local fields, phonons or spin–orbit coupling", "program": "dft", "known_error": "In our test on PbTe, whose gap spin–orbit coupling nearly closes, this method falsely made it a solar cell of 28% efficiency."}, "notes": ["If p, d or f levels of Bi form a band edge, spin–orbit coupling mixes them, which can shrink the spread between polarisations.", "The onsets share the error of HSE06's gap. In our tests on 56 compounds of Tl, Pb or Bi, HSE06 without spin–orbit coupling missed the measured gap by 0.5 eV on average, and was usually too wide.", "Coordinates of k are in the reciprocal axes of the conventional cell.", "The remaining notes are on the crystal's structure and ground state.", "The ground state's two gaps alone don't show whether spin–orbit coupling has inverted the bands.", "Without spin–orbit coupling, the gap in r²SCAN+rVV10 of a compound of Pb, Bi or Po can be far wider than the real one, as it is in PbTe and Bi₂Te₃.", "With spin–orbit coupling a gap in r²SCAN+rVV10 is usually too narrow, unless the bands are inverted, so it needn't be nearer the real one than the gap without."], "caution": "Some of these results are doubtful; see the notes after them.", "values": {"refractive_index_at_long_wavelengths": 3.81, "electronic_permittivity": 14.5, "refractive_index_at_589_nm": 4.86, "refractive_index_at_589_nm_by_polarisation": {"along a": 5.61, "along b": 4.2, "along c": 4.79}, "birefringence_at_long_wavelengths": 0.193, "birefringence_at_589_nm": 1.404, "abbe_number": null, "onset_of_direct_absorption_at_1_per_μm_eV": 1.38, "onset_above_band_gap_eV": 0.13, "onset_of_direct_absorption_at_10_per_μm_eV": 1.82, "direct_absorption_at_589_nm_per_μm": 17, "efficiency_of_an_ideal_solar_cell_0.5_μm_thick_by_direct_absorption_percent": 29.4}, "structure": {"cell": {"a": 4.084, "b": 5.56, "c": 12.974}, "sites": [["Bi", "4i", 0, 0, 0.1607], ["Se", "2b", 0, 0.5, 0.5], ["S", "4j", 0.5, 0, 0.3082]], "relaxed_in": "r²SCAN+rVV10", "starting_structure": "a calculated one from the Open Quantum Materials Database"}, "ground_state": {"method": "r²SCAN+rVV10", "program": "dft", "energy_above_hull_meV_per_atom": 81, "magnetic_order": "none"}, "notes_on_the_results": {"notes": ["Spin–orbit coupling takes much of HSE06's gap, so this spectrum, which lacks it, may be far from the real one.", "Every transition is moved up by 0.26 eV, which makes the least direct gap 1.32 eV, as in HSE06. The band gap in HSE06 is 1.25 eV, and without phonons nothing is absorbed between the two.", "The transition across r²SCAN+rVV10's least direct gap, at the zone-boundary point k = (0.5, 0.5, 0), is allowed: its Kane energy 2|p|²/m is 1.94 eV, as a mean over polarisations (0.51 along a, 5.3 along b and 0.00 along c).", "Some polarisation reaches 1 per μm at 1.33 eV, and at 1.54 eV all of them do, a spread of 0.21 eV. By axis, it is first reached at 1.53 eV along a, 1.33 eV along b and 1.54 eV along c.", "Up to 8 eV, the mean ε₂, smoothed, has a peak of 33 at 3.0 eV.", "Light of 589 nm lies above the direct gap, so the index there is the real part of a complex one, which we haven't tested and which can change fast with the wavelength. The mean index rises by 0.4580 from 656 to 486 nm, for an Abbe number of 8.5, which doesn't count, since the crystal absorbs at or near those wavelengths.", "Sunlight (AM1.5G) offers 37.5 mA/cm² above the band gap of 1.25 eV, of which a film 500 nm thick on a mirror, with no reflection at its front, absorbs 33.5 by direct transitions. With only the radiative loss of a perfect absorber with that gap, a film's efficiency would be 29.4%.", "Spin–orbit coupling, which is left out, narrows the least direct gap by 0.88 eV, and may move the onsets by as much. A solar cell's efficiency could be far from this one.", "Spin–orbit coupling may invert these bands, which would make this spectrum's edge false.", "The remaining notes are on the crystal's structure and ground state.", "The crystal's relaxation began in space group Pnnm with 10 atoms in the primitive cell, and ended within 0.03 Å of the higher symmetry of space group Immm.", "Another structure of this formula, one built by analogy with a form of Bi₂Te₂Se, in space group R-3m, lies 39 meV per atom below the crystal."]}, "run_times": {"this_property": ["HSE06 single point with band energies (5 atoms, 135 k-points, bands at 11 k-points): 25 s on 16 vCPUs (AMD EPYC).", "r²SCAN+rVV10 single point with independent-particle optics, 2 runs (5 atoms, 135 k-points): 18 s (1 k-point for the optics, 9 empty bands) and 1.8 min (27 empty bands) on 4 vCPUs (AMD EPYC).", "Together these used 15 vCPU-minutes."]}}